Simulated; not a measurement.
{"formula": "Ta3Mn", "space_group": "Immm", "property": "orbital make-up of the electronic states", "method": {"name": "r²SCAN, with Löwdin's projections of the states", "program": "our DFT code", "known_error": "In our tests on 61 crystals, our DFT code and VASP agreed within 0.05 eV on a centre and 1 point on a share nine times in ten, but another choice of orbitals often changes a share by 10 to 60% of itself, and typically moves a centre by 0.1 eV, or by 0.3 for an early metal's d and 0.7 for a metal's p."}, "notes": ["Our DFT code projects the states on free atoms' orbitals, made orthogonal by Löwdin's method, and our own script averages over energy, so counts and shares are approximate.", "A shell's centre is the mean energy of the middle 80% of its filled states, over all its element's atoms, and its marks are the means around their 10% and 90% points. Its count includes its share of the bonds, so a formally empty shell has one too.", "Energies are from the Fermi level, and states are counted down to −12 eV, or −17 for Ta 5d. A shell may have gaps between its marks, so its centre is a mean and needn't be a level. Weight in a distant band can pull a mark far out, and the centre too.", "Densities of states are of both spins, and are converged to about 5%, except beside narrow peaks and in dips. Those at the Fermi level are averaged over about 0.1 eV, so beside a steep edge they take in its tail.", "The rest of the states lies in shells that aren't named, such as most elements' outer s, or in no orbital, as between the atoms. Most metals' empty p shells aren't projected on, so their neighbours' counts and shares take in part of that weight.", "These states are calculated without spin–orbit coupling, which would split Ta 5d."], "caution": "The crystal's structure or ground state is in some doubt; see the notes after the results.", "structure": {"cell": {"a": 3.162, "b": 4.482, "c": 9.108}, "sites": [["Ta", "2a", 0, 0, 0], ["Ta", "4j", 0.5, 0, 0.2647], ["Mn", "2c", 0.5, 0.5, 0]], "relaxed_in": "r²SCAN", "starting_structure": "a calculated one from the Alexandria database"}, "values": {"filled_shells": {"Ta 5d": {"electrons_per_atom": 4.0, "centre_eV": -2.22, "lower_mark_eV": -4.2, "upper_mark_eV": -0.5}, "Mn 3d": {"electrons_per_atom": 5.9, "centre_eV": -1.65, "lower_mark_eV": -3.3, "upper_mark_eV": -0.7}}, "states_at_the_fermi_level_per_eV_per_atom": 0.63, "mean_states_per_eV_per_atom_in_ranges_from_the_fermi_level": {"−1.5 to 0 eV": 1.26, "−0.3 to 0 eV": 0.76, "0 to 0.3 eV": 0.54, "0 to 1.5 eV": 0.82}, "shares_at_the_fermi_level_percent": {"Ta 5d": 67, "Mn 3d": 15, "the rest": 19}, "states_at_the_fermi_level_per_eV_per_atom_of_its_element": {"Ta 5d": 0.56, "Mn 3d": 0.37}}, "ground_state": {"method": "r²SCAN", "program": "our DFT code", "energy_above_hull_meV_per_atom": 90, "magnetic_order": "none"}, "notes_on_the_results": {"notes": ["Within 1.5 eV of the Fermi level the density of states, per eV and atom and averaged over about 0.1 eV, is highest (1.90) at −1.20 eV. It stays above half of that from −2.23 to −0.48 eV, which reaches beyond those 1.5 eV. Within 1.5 eV of the Fermi level it is lowest (0.44) at +0.40 eV.", "The remaining notes are on the crystal's structure and ground state.", "Another structure of this formula, one from Alexandria in space group P4/mmm, lies 39 meV per atom below the crystal."]}, "run_times": {"this_property": ["Our DFT code, r²SCAN single point with density of states (4 atoms, 12×12×12 k-mesh, 22×22×22 k-mesh for the density of states): 35 s on 16 vCPUs (Intel Xeon)."]}}